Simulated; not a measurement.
{"formula": "Mn2FeIr9", "space_group": "P4/mmm", "property": "orbital make-up of the electronic states", "method": {"name": "r²SCAN, with Löwdin's projections of the states", "program": "our DFT code", "known_error": "In our tests on 61 crystals, our DFT code and VASP agreed within 0.05 eV on a centre and 1 point on a share nine times in ten, but another choice of orbitals often changes a share by 10 to 60% of itself, and typically moves a centre by 0.1 eV, or by 0.3 for an early metal's d and 0.7 for a metal's p."}, "notes": ["Our DFT code projects the states on free atoms' orbitals, made orthogonal by Löwdin's method, and our own script averages over energy, so counts and shares are approximate.", "A shell's centre is the mean energy of the middle 80% of its filled states, over all its element's atoms, and its marks are the means around their 10% and 90% points. Its count includes its share of the bonds, so a formally empty shell has one too.", "Energies are from the Fermi level, and states are counted down to −12 eV. A shell may have gaps between its marks, so its centre is a mean and needn't be a level. Weight in a distant band can pull a mark far out, and the centre too.", "Densities of states are of both spins, and are converged to about 5%, except beside narrow peaks and in dips. Those at the Fermi level are averaged over about 0.1 eV, so beside a steep edge they take in its tail.", "The rest of the states lies in shells that aren't named, such as most elements' outer s, or in no orbital, as between the atoms. Most metals' empty p shells aren't projected on, so their neighbours' counts and shares take in part of that weight.", "These states are calculated without spin–orbit coupling, which would split Ir 5d.", "The remaining notes are on the crystal's structure and ground state.", "r²SCAN puts the magnetic metals Cr, Fe and Co too low in energy beside many of their compounds, so one that has been made can seem unstable, most of all where that element is among its competing phases.", "r²SCAN can give a metal moments that are too large, or that the real one lacks, and can choose the wrong order."], "values": {"filled_shells": {"Mn 3d": {"electrons_per_atom": 5.6, "centre_eV": -2.91, "lower_mark_eV": -5.5, "upper_mark_eV": -0.9}, "Fe 3d": {"electrons_per_atom": 6.5, "centre_eV": -3.54, "lower_mark_eV": -5.9, "upper_mark_eV": -1.0}, "Ir 5d": {"electrons_per_atom": 7.9, "centre_eV": -3.53, "lower_mark_eV": -6.3, "upper_mark_eV": -0.8}}, "states_at_the_fermi_level_per_eV_per_atom": 0.84, "mean_states_per_eV_per_atom_in_ranges_from_the_fermi_level": {"−1.5 to 0 eV": 1.09, "−0.3 to 0 eV": 0.93, "0 to 0.3 eV": 0.85, "0 to 1.5 eV": 0.76}, "shares_at_the_fermi_level_percent": {"Ir 5d": 77, "Mn 3d": 10, "Fe 3d": 4, "the rest": 9}, "states_at_the_fermi_level_per_eV_per_atom_of_its_element": {"Mn 3d": 0.53, "Fe 3d": 0.4, "Ir 5d": 0.87}}, "structure": {"cell": {"a": 3.814, "c": 11.454}, "sites": [["Mn", "2g", 0, 0, 0.3322], ["Fe", "1a", 0, 0, 0], ["Ir", "1c", 0.5, 0.5, 0], ["Ir", "2e", 0, 0.5, 0.5], ["Ir", "2h", 0.5, 0.5, 0.3332], ["Ir", "4i", 0, 0.5, 0.1654]], "relaxed_in": "r²SCAN", "starting_structure": "a calculated one from the Alexandria database"}, "ground_state": {"method": "r²SCAN", "program": "our DFT code", "energy_above_hull_meV_per_atom": 23, "magnetic_order": "antiferromagnetic"}, "notes_on_the_results": {"notes": ["Within 1.5 eV of the Fermi level the density of states, per eV and atom and averaged over about 0.1 eV, is highest (1.29) at the lower end of that range. Within 1.5 eV of the Fermi level it is lowest (0.63) at +0.90 eV."]}, "run_times": {"this_property": ["Our DFT code, r²SCAN single point with density of states (24 atoms, 243 k-points, 867-point k-mesh for the density of states, spin-polarised): 86 s on 16 vCPUs (AMD EPYC)."]}}